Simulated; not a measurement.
{"series": "A molecule parts over two of the surface's atoms (the etchant: HF; the surface: fluorinated α-Al₂O₃(0001), with 15.3 bridging F per nm²; the site: 1; the cation's halogens: F₃; the atoms to which its halves are drawn: Al and O)", "what_changes": "the proton's relay", "about": "These values are gathered from the members' own records, and the series may have further members that aren't given here. A pair of members is compared in the methods that have both. The methods disagree on it if two put it in opposite orders, each by more than any stated margin, and it's otherwise too close to tell if one is within that margin. Signs are counted likewise. A percentage is null where the mean size is within the margin. Agreement between methods doesn't show that they're right.", "quantities": [{"quantity": "the barrier from the lowest earlier minimum on the surface to the saddle, in eV"}, {"quantity": "the largest rise on the whole way from the reactants to the products, any desorption included, in eV"}, {"quantity": "the saddle's energy from the gas, in eV"}, {"quantity": "the adsorption energy, in eV", "methods_and_checks": ["Plane-wave PAW DFT on slabs in VASP 6.6.1, with no zero-point terms. A learned potential proposed the structures, r²SCAN+rVV10 converged them, and any other method is a single point on those. This sort of step hasn't been checked against measurements. Where 17 saddles from the same search were set against experiments, mostly for small molecules on silicon and metals, r²SCAN+rVV10's energy from the gas was off by 0.38 eV on average (70% of their mean size), and too low in 16. These checks, and any counts of repeated searches, are from calculations in our DFT code, another code. The quickest 26 of 28 steps that were searched afresh in both codes had the same sort of outcome, though in one a search found only a part of the path. Their r²SCAN+rVV10 barriers and other energies differed by a mean 0.018 eV (under 2%), and by at most 0.05 eV but for two reaction energies (0.13 and 0.28 eV), whose searches probably found different products. The other 2 weren't compared. RPBE has no dispersion term, so can put a state that dispersion binds, as it does a large adsorbed molecule, far too high. The methods' agreement is therefore also counted without it."], "members": [{"member": "H₂O", "note": "Its own record lists a doubt. Its path also pulls a cation from its site.", "r²SCAN+rVV10": -0.75, "HSE06-D3(BJ)": -0.67, "rev-vdW-DF2": -0.65, "RPBE": -0.21}, {"member": "none", "note": "Its own record lists a doubt. Its path also pulls a cation from its site.", "r²SCAN+rVV10": -0.16, "HSE06-D3(BJ)": -0.14, "rev-vdW-DF2": -0.13, "RPBE": 0.02}], "agreement": {"margin": 0.03, "all methods but RPBE": {"on_each_member's_sign": {"agree": 2, "disagree": 0}, "on_each_pair's_order": {"agree": 1, "disagree": 0}}, "all methods": {"on_each_member's_sign": {"agree": 1, "disagree": 0, "too_close_to_tell": 1}, "on_each_pair's_order": {"agree": 1, "disagree": 0}}, "HSE06-D3(BJ) against r²SCAN+rVV10": {"on_each_member's_sign": {"agree": 2, "disagree": 0}, "on_each_pair's_order": {"agree": 1, "disagree": 0}, "mean_difference": 0.05, "mean_absolute_difference_as_percent_of_the_mean_size": 11.0, "mean_absolute_difference_in_changes_between_members_as_percent_of_their_mean_size": 10.2}, "rev-vdW-DF2 against r²SCAN+rVV10": {"on_each_member's_sign": {"agree": 2, "disagree": 0}, "on_each_pair's_order": {"agree": 1, "disagree": 0}, "mean_difference": 0.065, "mean_absolute_difference_as_percent_of_the_mean_size": 14.3, "mean_absolute_difference_in_changes_between_members_as_percent_of_their_mean_size": 11.9}, "RPBE against r²SCAN+rVV10": {"on_each_member's_sign": {"agree": 1, "disagree": 0, "too_close_to_tell": 1}, "on_each_pair's_order": {"agree": 1, "disagree": 0}, "mean_difference": 0.36, "mean_absolute_difference_as_percent_of_the_mean_size": 79.1, "mean_absolute_difference_in_changes_between_members_as_percent_of_their_mean_size": 61.0}}}, {"quantity": "the reaction energy, in eV", "methods_and_checks": ["Plane-wave PAW DFT on slabs in VASP 6.6.1, with no zero-point terms. A learned potential proposed the structures, r²SCAN+rVV10 converged them, and any other method is a single point on those. This sort of step hasn't been checked against measurements. Where 17 saddles from the same search were set against experiments, mostly for small molecules on silicon and metals, r²SCAN+rVV10's energy from the gas was off by 0.38 eV on average (70% of their mean size), and too low in 16. These checks, and any counts of repeated searches, are from calculations in our DFT code, another code. The quickest 26 of 28 steps that were searched afresh in both codes had the same sort of outcome, though in one a search found only a part of the path. Their r²SCAN+rVV10 barriers and other energies differed by a mean 0.018 eV (under 2%), and by at most 0.05 eV but for two reaction energies (0.13 and 0.28 eV), whose searches probably found different products. The other 2 weren't compared. RPBE has no dispersion term, so can put a state that dispersion binds, as it does a large adsorbed molecule, far too high. The methods' agreement is therefore also counted without it. A relay comes back unchanged, so it can't change this energy. Any differences here only show which forms of the surface and the product each case's search found."], "members": [{"member": "H₂O", "note": "Its own record lists a doubt. Its path also pulls a cation from its site.", "r²SCAN+rVV10": 0.32, "HSE06-D3(BJ)": 0.44, "rev-vdW-DF2": 0.26, "RPBE": 0.27}, {"member": "none", "note": "Its own record lists a doubt. Its path also pulls a cation from its site. Its path ends as *AlF₃–F + H (on 1 O).", "r²SCAN+rVV10": 0.32, "HSE06-D3(BJ)": 0.43, "rev-vdW-DF2": 0.26, "RPBE": 0.28}], "agreement": {"margin": 0.03, "all methods but RPBE": {"on_each_member's_sign": {"agree": 2, "disagree": 0}, "on_each_pair's_order": {"agree": 0, "disagree": 0, "too_close_to_tell": 1}}, "all methods": {"on_each_member's_sign": {"agree": 2, "disagree": 0}, "on_each_pair's_order": {"agree": 0, "disagree": 0, "too_close_to_tell": 1}}, "HSE06-D3(BJ) against r²SCAN+rVV10": {"on_each_member's_sign": {"agree": 2, "disagree": 0}, "on_each_pair's_order": {"agree": 0, "disagree": 0, "too_close_to_tell": 1}, "mean_difference": 0.115, "mean_absolute_difference_as_percent_of_the_mean_size": 35.9, "mean_absolute_difference_in_changes_between_members_as_percent_of_their_mean_size": null}, "rev-vdW-DF2 against r²SCAN+rVV10": {"on_each_member's_sign": {"agree": 2, "disagree": 0}, "on_each_pair's_order": {"agree": 0, "disagree": 0, "too_close_to_tell": 1}, "mean_difference": -0.06, "mean_absolute_difference_as_percent_of_the_mean_size": 18.8, "mean_absolute_difference_in_changes_between_members_as_percent_of_their_mean_size": null}, "RPBE against r²SCAN+rVV10": {"on_each_member's_sign": {"agree": 2, "disagree": 0}, "on_each_pair's_order": {"agree": 0, "disagree": 0, "too_close_to_tell": 1}, "mean_difference": -0.045, "mean_absolute_difference_as_percent_of_the_mean_size": 14.1, "mean_absolute_difference_in_changes_between_members_as_percent_of_their_mean_size": null}}}]}